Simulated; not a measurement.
{"formula": "BeCdSn2As4", "space_group": "I-42m", "property": "Seebeck coefficient against doping and temperature", "of": {"carriers": "holes"}, "method": {"name": "Boltzmann equation at a constant relaxation time, on r²SCAN's bands with spin–orbit coupling and without rVV10", "program": "The DFT code and BoltzTraP2 26.3.1", "known_error": "In our tests on 18 doped crystals with gaps under 1 eV in r²SCAN, it missed 76 measured coefficients by 24 μV/K in the median, and nine in ten by under 100."}, "notes": ["BoltzTraP2 interpolated the bands from 200 k-points that symmetry leaves distinct, and misses further points near the edges by about 1 meV.", "The undoped values hang on the gap, and the coefficient above all on the assumption that electrons and holes have the same relaxation time. At 300 K they hold only for a perfect crystal, since a real one's defects can outnumber so few carriers.", "Each mass is that of one parabolic band with as many holes and the same conductivity or Seebeck coefficient. Those are of the holes alone, and count the undoped crystal's own among them.", "The values without an axis are for grains of all orientations side by side.", "While one sign of carrier conducts, the coefficient depends on how the relaxation time changes with energy, and not on its length. The second set of values has scattering in proportion to the density of states, which in doped crystals missed measurements by more, nearly always falling short, and sometimes had the wrong sign.", "Doping only moves the Fermi level in the static crystal's bands, which is crude at 10²¹ per cm³. Phonon drag and polarons are left out, and whether the crystal can be so doped or so heated isn't calculated.", "The remaining notes are on the crystal's structure and ground state.", "With spin–orbit coupling a gap in r²SCAN+rVV10 is usually too narrow, so it needn't be nearer the real one than the gap without."], "caution": "Some of these results are doubtful; see the notes after them.", "values": {"net_doping_per_cm3": [1e+18, 1e+19, 1e+20, 1e+21], "seebeck_coefficient_microvolt_per_K": {"300 K": [394, 234, 110, 42], "600 K": [-86, 304, 195, 79], "900 K": [-120, 36, 244, 111]}, "seebeck_coefficient_with_scattering_by_density_of_states_microvolt_per_K": {"300 K": [222, 81, 49, 16], "600 K": [-234, 78, 92, 30], "900 K": [-200, -181, 84, 44]}, "seebeck_coefficient_by_axis_microvolt_per_K": {"a": {"300 K": [383, 228, 108, 41], "600 K": [-98, 297, 191, 77], "900 K": [-134, 18, 239, 108]}, "c": {"300 K": [420, 246, 112, 43], "600 K": [-58, 319, 202, 83], "900 K": [-88, 78, 255, 117]}}, "conductivity_over_relaxation_time_1e18_per_ohm_m_s": {"300 K": [0.068, 0.6, 5.3, 46], "600 K": [0.31, 0.59, 5.1, 45], "900 K": [1.5, 1.3, 5.0, 42]}, "conductivity_over_relaxation_time_by_axis_1e18_per_ohm_m_s": {"a": {"300 K": [0.073, 0.63, 5.4, 44], "600 K": [0.32, 0.6, 5.1, 43], "900 K": [1.6, 1.4, 4.9, 40]}, "c": {"300 K": [0.059, 0.56, 5.2, 50], "600 K": [0.28, 0.57, 5.2, 49], "900 K": [1.4, 1.3, 5.1, 47]}}, "undoped_seebeck_coefficient_microvolt_per_K": {"300 K": -287, "600 K": -182, "900 K": -134}, "undoped_seebeck_coefficient_with_scattering_by_density_of_states_microvolt_per_K": {"300 K": -306, "600 K": -255, "900 K": -199}, "undoped_seebeck_coefficient_by_axis_microvolt_per_K": {"a": {"300 K": -284, "600 K": -191, "900 K": -147}, "c": {"300 K": -294, "600 K": -160, "900 K": -103}}, "undoped_conductivity_over_relaxation_time_1e18_per_ohm_m_s": {"300 K": 0.0094, "600 K": 0.36, "900 K": 1.6}, "undoped_conductivity_over_relaxation_time_by_axis_1e18_per_ohm_m_s": {"a": {"300 K": 0.0099, "600 K": 0.37, "900 K": 1.7}, "c": {"300 K": 0.0083, "600 K": 0.32, "900 K": 1.4}}, "undoped_carriers_of_each_sign_per_cm3": {"300 K": 3.2e+16, "600 K": 1.4e+18, "900 K": 6.9e+18}, "fermi_level_below_the_valence_band_top_eV": {"300 K": [-0.04, 0.03, 0.13, 0.37], "600 K": [-0.13, -0.04, 0.1, 0.36], "900 K": [-0.17, -0.12, 0.05, 0.33]}, "conductivity_mass_in_electron_masses": {"300 K": [0.41, 0.47, 0.53, 0.61], "600 K": [0.51, 0.52, 0.55, 0.63], "900 K": [0.56, 0.57, 0.58, 0.67]}, "seebeck_mass_in_electron_masses": {"300 K": [0.48, 0.59, 0.87, 1.4], "600 K": [0.82, 0.85, 0.99, 1.4], "900 K": [1.0, 1.0, 1.1, 1.4]}, "highest_power_factor_over_relaxation_time_1e10_W_per_m_K2_s": {"300 K": 8.2, "600 K": 29, "900 K": 53}, "doping_at_that_power_factor_per_cm3": {"300 K": 7e+20, "600 K": 8e+20, "900 K": 8e+20}, "seebeck_coefficient_at_that_power_factor_microvolt_per_K": {"300 K": 51, "600 K": 90, "900 K": 121}, "with_a_coefficient_of_at_least_100_microvolt_per_K": {"highest_power_factor_over_relaxation_time_1e10_W_per_m_K2_s": {"300 K": 6.6, "600 K": 28}, "doping_at_that_power_factor_per_cm3": {"300 K": 1e+20, "600 K": 6e+20}, "seebeck_coefficient_at_that_power_factor_microvolt_per_K": {"300 K": 101, "600 K": 102}}, "gap_of_these_bands_eV": 0.25}, "structure": {"cell": {"a": 5.879, "c": 11.437}, "sites": [["Be", "2a", 0, 0, 0], ["Cd", "2b", 0, 0, 0.5], ["Sn", "4d", 0, 0.5, 0.25], ["As", "8i", 0.2242, 0.2242, 0.1113]], "relaxed_in": "r²SCAN+rVV10", "starting_structure": "a calculated one from the Alexandria database"}, "ground_state": {"method": "r²SCAN+rVV10", "program": "dft", "energy_above_hull_meV_per_atom": 10, "magnetic_order": "none"}, "notes_on_the_results": {"notes": ["The undoped crystal's own electrons and holes change the coefficient by 10 μV/K or more up to 10¹⁹ per cm³ at 600 K and up to 10²⁰ at 900 K, and the second set's often at heavier doping and lower temperature too. Those values, of which some even have their sign reversed, hang on the gap, and on giving electrons and holes the same relaxation time. r²SCAN usually makes a gap too narrow. HSE06 gives these bands a gap of 0.60 eV.", "The bands have a gap of 0.25 eV, against a gap of 0.34 eV without spin–orbit coupling.", "Within 0.3 eV of their top, the valence bands have maxima at Γ (one valley) and at Γ (one valley, 0.08 eV lower).", "The highest power factor is sought among the dopings of 10¹⁷ to 10²¹ per cm³ that give the coefficient the carriers' own sign, and leave the Fermi level within 0.5 eV of the gap. At 300 and 600 K its coefficient is under 100 μV/K in size, so the carriers' own conduction of heat would leave a poor thermoelectric.", "The remaining notes are on the crystal's structure and ground state.", "In r²SCAN+rVV10, a gap as narrow as this crystal's is often half the real one, or less."]}, "run_times": {"this_property": ["r²SCAN single point, 2 runs (8 atoms): 9 s (75 k-points) and 13 s (200 k-points) on 4 vCPUs (AMD EPYC).", "r²SCAN single point with band energies, 3 runs (8 atoms, 147 k-points): from 10 s (bands at 7 k-points) to 20 s (bands at 70 k-points) on 4 vCPUs (AMD EPYC), summing to 42 s.", "r²SCAN+SOC single point with band energies, 4 runs (8 atoms, 5×5×5 k-mesh): from 17 s (bands at 27 k-points) to 31 s (bands at 84 k-points) on 16 vCPUs (AMD EPYC), summing to 1.8 min.", "BoltzTraP2, band interpolation and Boltzmann transport (8 atoms, 10 bands, 200 irreducible k-points): 10 s on 4 vCPUs (AMD EPYC).", "BoltzTraP2, band interpolation and search for valleys (8 atoms, 10 bands, 200 irreducible k-points): 11 s on 4 vCPUs (AMD EPYC).", "Together these used 34 vCPU-minutes."]}}